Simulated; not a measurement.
{"step": "RhCp(CO)* → Rh(Cp)* + CO*", "abbreviations": {"Cp": "cyclopentadienyl, C5H5"}, "face": "Rh(111)", "about": "Part of a network of reactions for the thermal atomic layer deposition of Rh on itself. The slab was cut from the crystal at rev-vdW-DF2's lattice (a = 3.811 Å), and is 6.6 Å thick, with its lowest 50% of atoms held. In rev-vdW-DF2's tests of this slab with Cl, CO and an adatom, a finer k-mesh than the energies' moved an energy of adsorption by up to 0.01 eV (0.6%), a wider cell (where the site was the same) by 0.04 eV (2.1%), and more held layers by 0.06 eV (3.0%), where the percentages are of those energies' mean size. The clean slab has no moment in rev-vdW-DF2, but r²SCAN+rVV10 has a magnetic state that is 3 meV an atom lower, which isn't used.", "method": "Plane-wave PAW DFT in our DFT code. rev-vdW-DF2 made the structures and vibrations, from starts that learned potentials proposed, and r²SCAN+rVV10, optB88-vdW and RPBE are single points on those structures. optB88-vdW is close kin to rev-vdW-DF2, so their agreement shows little, and RPBE has no dispersion, so it binds large fragments too weakly. A star marks what is adsorbed. Each fragment is alone in its cell on a clean face, where a film that grows is crowded and rough. Energies are electronic, with no zero-point energy unless they say so. The slab is Rh64, with its lowest 32 atoms held, in a cell of 1.01 nm² by 25 Å, with a dipole correction. Its k-mesh is 2×2 shifted for structures and 3×3 shifted for energies, which are extrapolated from a Gaussian smearing of 0.2 eV. Each energy had a search for lower electronic states. rev-vdW-DF2's also tested for a magnet, and the other methods have spin only where it found one. Wavenumbers are with the slab held still, so by the reduced mass the stretch of a bond to one of its atoms is too low, by up to about half where that atom is much the lighter. Reactants and products are each at their lowest found, and apart, from runs that aren't among those timed here. Atoms count as bonded within 1.22 times the sum of their covalent radii plus 0.1 Å, and hollows of different stacking aren't told apart.", "search": "The learned potential PET-MAD began 18 scans and 40 guesses with the bonds half made, and refined the lowest, which it also tried at 24 other places. Another learned potential climbed from 32 copies of the lowest tops. DFT tried 3 of the lowest paths, and a lower one may exist. Moves between sites and conformers are taken to be faster than the step. One calculator jumped between all these structures, which is the likely cause of any warning on its trajectory's energy.", "known_errors": ["Against 15 barriers of small molecules on Ru, Rh, Ir and NiAl, derived from measurements (three are those of functionals that match molecular beams, one of them RPBE), the mean absolute error was 0.41 eV (46% of the mean size) in rev-vdW-DF2, 0.50 (55%) in r²SCAN+rVV10, 0.35 (39%) in optB88-vdW and 0.16 (18%) in RPBE. On average rev-vdW-DF2 put the 7 from the gas 0.56 eV (77%) too low, the 5 splittings on the surface 0.29 eV (31%) too low and the 3 recombinations 0.28 eV (22%) too high. In rev-vdW-DF2, 29 differences between them of over 0.2 eV (0.87 on average) were 58% off, and 86% had the right sign. So rev-vdW-DF2 missed our pass mark (0.2 eV and 25%, with differences under 50% off and 85% right in sign). RPBE met it. Trends between faces are barely tested. No measured case had a halogen, a precursor or a large ligand, or was on Mo or a silicide.", "In all 26 whole reactions that were checked against tabulated enthalpies (of metal halides, carbonyls and RuO₄), all four methods put the way from the gaseous precursor to the film too far uphill, by a mean 1.6 to 1.9 eV a molecule (47% to 57% of the mean size). Their spread doesn't show this error, and how it's shared among the steps is unknown.", "A random 162 steps were searched again on PET-MAD alone, about three times as hard and from another seed. In rev-vdW-DF2 its top was over 0.1 eV lower (about 14% of a typical barrier) in 24, and that much higher in 11. Only 10 of the lower ones were converged saddles that lead to the products, and those were at most 0.5 eV lower.", "As a test of the program alone, VASP made r²SCAN+rVV10 single points on the same structures for 1099 steps of smaller fragments without spin. Its barriers differed from our DFT code's by a mean 0.004 eV (0.6% of their mean size), and by at most 0.03."], "outcome": "The top is a saddle that was converged on DFT's forces, with a negative curvature along its mode. DFT relaxations from its two sides gave the structures before and after it. Those could stop at 0.05 eV/Å, so either may be a shelf and no true minimum.", "top_above_the_reactants_eV": {"rev-vdW-DF2": 0.23, "r²SCAN+rVV10": 0.31, "optB88-vdW": 0.14, "RPBE": -0.41, "range": "0.72 eV, 264% of their mean size (0.17 eV without RPBE)"}, "reaction_energy_eV": {"rev-vdW-DF2": 0.0, "r²SCAN+rVV10": 0.11, "optB88-vdW": -0.04, "RPBE": -0.66, "range": "0.77 eV, 380% of their mean size (0.15 eV without RPBE)", "signs": "differ"}, "rates": {"about": "By transition-state theory, at kT/h over the highest in free energy of the top and the two sides, with no tunnelling, diffusion or count of equivalent paths. Where two fragments meet, a constant is per site, and is to be multiplied by both coverages. The adsorbate's atoms vibrate harmonically on a rigid slab, with imaginary modes and those under 50 cm⁻¹ raised to that, which understates the entropy of what is loosely bound.", "°C": [200, 300, 400], "forward": {"rev-vdW-DF2_zero_point_change_to_the_top_eV": 0.07, "rev-vdW-DF2_prefactor_over_the_top_at_300_°C_per_s": "4.6e+13", "log10_rate_constant_per_s": {"rev-vdW-DF2": [10.4, 11.0, 11.4], "r²SCAN+rVV10": [9.5, 10.3, 10.8], "optB88-vdW": [11.4, 11.8, 12.1], "RPBE": [13.0, 13.1, 13.1], "range": [3.5, 2.8, 2.3], "range_without_RPBE": [1.9, 1.5, 1.3]}}, "backward": {"rev-vdW-DF2_zero_point_change_to_the_top_eV": 0.02, "rev-vdW-DF2_prefactor_over_the_top_at_300_°C_per_s": "2.9e+12", "log10_rate_constant_per_s": {"rev-vdW-DF2": [9.8, 10.3, 10.6], "r²SCAN+rVV10": [10.1, 10.5, 10.8], "optB88-vdW": [10.4, 10.8, 11.0], "RPBE": [5.4, 6.6, 7.4], "range": [5.0, 4.2, 3.6], "range_without_RPBE": [0.6, 0.5, 0.4]}}}, "in_rev-vdW-DF2": {"apart": {"RhCp(CO)*": "Rh to 3 Rh; C to 1 Rh (×6)", "Rh(Cp)*": "Rh to 3 Rh", "CO*": "C to 3 Rh"}, "along_the_path": {"before": {"eV_against_the_top_on_the_structures_mesh": -0.1, "parting_Rh1–C12_Å": 2.08, "bonded": "Rh to 3 Rh; C to 1 Rh"}, "top": {"eV_against_the_top_on_the_structures_mesh": 0.0, "parting_Rh1–C12_Å": 2.68, "bonded": "Rh to 4 Rh; C to 1 Rh"}, "after": {"eV_against_the_top_on_the_structures_mesh": -0.02, "parting_Rh1–C12_Å": 3.13, "bonded": "Rh to 4 Rh; C to 1 Rh"}}, "at_the_top": {"bonds_to_the_slab_Å": {"Rh1–Rh(s)": [2.5, 2.51, 2.85, 3.11], "C12–Rh(s)": [1.84]}, "own_bonds_Å": {"Rh1–C2": 2.2, "Rh1–C4": 2.17, "C2–C4": 1.44, "Rh1–C6": 2.2, "C4–C6": 1.44, "Rh1–C8": 2.22, "C6–C8": 1.42, "Rh1–C10": 2.23, "C2–C10": 1.42, "C8–C10": 1.44, "C12–O13": 1.17}, "bader_charge_e": 0.12, "bader_charges_e": {"Rh1": 0.29, "C2": -0.07, "C4": -0.09, "C6": -0.07, "C8": -0.07, "C10": -0.07, "C12": 0.9, "O13": -1.13}, "work_function_eV": {"clean": 5.43, "with_it": 4.5}, "d_band_centre_of_the_bonded_atoms_when_clean_eV": -1.77, "largest_move_of_a_slab_atom_Å": 0.29, "wavenumbers_cm-1": "59i 41 45 51 64 110 112 149 302 314 326 360 401 462 542 553 792 799 800 807 834 888 889 979 992 1037 1039 1097 1242 1324 1334 1388 1409 1915 3112 3140 3145 3152 3161", "structure_Å": "Rh1 0.00 0.00 2.05; C2 0.32 1.52 3.61; H3 0.08 2.57 3.46; C4 1.56 0.88 3.27; H5 2.44 1.38 2.86; C6 1.46 -0.51 3.62; H7 2.23 -1.26 3.47; C8 0.16 -0.73 4.14; H9 -0.25 -1.69 4.47; C10 -0.55 0.52 4.14; H11 -1.58 0.67 4.46; C12 -2.34 -1.30 2.07; O13 -2.76 -1.52 3.13; Rh(s) -1.94 -1.11 0.29; Rh(s) 0.80 -1.20 0.00; Rh(s) -0.64 1.29 0.00; Rh(s) 2.05 1.19 0.03"}}, "notes": ["In RPBE the top lies below the reactants or the products, so the barrier is only the rise to the higher of those."], "notes_on_the_results": {"doubts": ["RhCp(CO)* has a ring that lies on the slab, and holds its Rh by only one carbon, so it's well on the way to splitting."]}, "run_times": ["a search for a fragment's poses with the learned potential PET-MAD (77 atoms): 343 s on 16 vCPUs (AMD EPYC).", "a search for a step's saddles with the learned potential PET-MAD (77 atoms): 766 s on 16 vCPUs (AMD EPYC).", "rev-vdW-DF2 search for a saddle and its ends in our DFT code, with the learned potential PET-MAD choosing the steps (77 atoms): 666 s on 16 vCPUs (AMD EPYC).", "rev-vdW-DF2 relaxation of a slab in our DFT code (64 atoms): 27 s on 16 vCPUs (AMD EPYC).", "rev-vdW-DF2 single point on a slab in our DFT code, with a search for lower electronic states, 3 runs (64 to 77 atoms): 18 to 250 s each on 16 vCPUs (AMD EPYC).", "r²SCAN+rVV10 single point on a slab in our DFT code, with a search for lower electronic states, 2 runs (64 to 77 atoms): 101 to 122 s each on 16 vCPUs (AMD EPYC).", "optB88-vdW single point on a slab in our DFT code, with a search for lower electronic states, 2 runs (64 to 77 atoms): 40 s each on 16 vCPUs (AMD EPYC).", "RPBE single point on a slab in our DFT code, with a search for lower electronic states, 2 runs (64 to 77 atoms): 29 to 42 s each on 16 vCPUs (AMD EPYC).", "searches for saddles and their ends with a learned potential, and not DFT (77 atoms): 16 s on one shared H100.", "rev-vdW-DF2 force constants of an adsorbate by finite differences in our DFT code, 3 runs (77 atoms): 349 to 420 s each on 16 vCPUs (AMD EPYC)."]}